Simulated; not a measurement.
{"formula": "Rb2TlRhCl6", "space_group": "Fm-3m", "property": "refractive index and optical absorption", "method": {"name": "r²SCAN+rVV10 by independent particles, moved to HSE06's gap, without excitons, local fields, phonons or spin–orbit coupling", "program": "dft", "known_error": "In our tests on 54 crystals with direct gaps over 1.2 eV, it missed the refractive index measured below the gap by 3% on average, while Abbe numbers were about a quarter too high, and absorption near the edge was often only half the measured."}, "notes": ["The onsets share the error of HSE06's gap. In our tests on 13 compounds of Ru, Rh or Os without moments, to which it gave under 2.3 eV, HSE06's gap was always wider than the measured one, by 0.35 eV on average.", "In our tests on five halides of Tl or Pb, HSE06's gap with the coupling was 0.4 to 1.0 eV narrower than the measured one.", "The remaining notes are on the crystal's structure and ground state.", "In our tests on compounds of Rh, Ir, Pd, Pt or Au with oxygen or a halogen, the gap in r²SCAN+rVV10 was typically 30 to 50% narrower than HSE06's, which may itself be too wide.", "With spin–orbit coupling a gap in r²SCAN+rVV10 is usually too narrow, so it needn't be nearer the real one than the gap without."], "caution": "Some of these results are doubtful; see the notes after them.", "values": {"refractive_index_at_long_wavelengths": 2.19, "electronic_permittivity": 4.8, "refractive_index_at_589_nm": 2.56, "abbe_number": null, "onset_of_direct_absorption_at_1_per_μm_eV": 2.45, "onset_above_band_gap_eV": 0.01, "onset_of_direct_absorption_at_10_per_μm_eV": 2.52, "direct_absorption_at_589_nm_per_μm": 0, "efficiency_of_an_ideal_solar_cell_0.5_μm_thick_by_direct_absorption_percent": 13.4}, "structure": {"cell": {"a": 10.465}, "sites": [["Rb", "8c", 0.25, 0.25, 0.25], ["Tl", "4a", 0, 0, 0], ["Rh", "4b", 0.5, 0.5, 0.5], ["Cl", "24e", 0.2758, 0, 0]], "relaxed_in": "r²SCAN+rVV10", "starting_structure": "a calculated one from the Alexandria database"}, "ground_state": {"method": "r²SCAN+rVV10", "program": "dft", "energy_above_hull_meV_per_atom": 29, "magnetic_order": "none"}, "notes_on_the_results": {"notes": ["Every transition is moved up by 0.58 eV, which makes the least direct gap 2.45 eV, as in HSE06. That is also its band gap, to within 0.02 eV.", "The transition across r²SCAN+rVV10's least direct gap, at L, is allowed: its Kane energy 2|p|²/m is 7.19 eV, as a mean over polarisations. That is summed over the 2 transitions within about 0.03 eV of the lowest.", "Up to 9 eV, the mean ε₂, smoothed by 0.1 eV, has peaks of 7.4 at 3.0 eV, 2.4 at 6.1 eV and 2.4 at 7.4 eV.", "The index rises by 0.7673 from 656 to 486 nm, for an Abbe number of 2.0, which doesn't count, since the crystal absorbs at or near those wavelengths.", "Sunlight (AM1.5G) offers 7.0 mA/cm² above the band gap of 2.44 eV, of which a film 500 nm thick on a mirror, with no reflection at its front, absorbs 6.8. With only the radiative loss of a perfect absorber with that gap, a film's efficiency would be 13.4%.", "Spin–orbit coupling, which is left out, narrows the least direct gap by 0.13 eV, and may move the onsets by as much."]}, "run_times": {"this_property": ["HSE06 single point with band energies (10 atoms, 3×3×3 k-mesh, bands at 4 k-points): 18 s on 16 vCPUs (Intel Xeon).", "r²SCAN+rVV10 single point with independent-particle optics (10 atoms, 4×4×4 k-mesh, 102 bands, k·p interpolation between the k-points): 19 s on 4 vCPUs (Intel Xeon).", "r²SCAN+rVV10 single point with independent-particle optics (10 atoms, 4×4×4 k-mesh, 1 k-point for the optics, 24 empty bands): 14 s on 4 vCPUs (Intel Xeon).", "Together these used 7.0 vCPU-minutes."]}}